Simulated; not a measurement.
{"film": "amorphous In–Ga–Zn oxide (In:Ga:Zn = 4:1:1)", "defect": "an oxygen vacancy", "method": "Plane-wave PAW DFT in VASP 6.6.1, with the potentials In_d, Ga_d_GW, Zn, O and H, at 450 eV, in a periodic amorphous cell of about 72 metal atoms, made self-consistent at the one k-point (¼, ¼, ¼). Each run begins with a rough one in PBEsol, which in a charged cell gives a BRMIX warning, as it starts from neutral atoms. Every run is a single point at a structure that r²SCAN relaxed in our DFT code, in a cell that a learned potential had quenched. A defect's structure is a minimum from a search about one site. It needn't be the lowest there, nor its charge the stable one. The cell has one defect for about 100 O, and a uniform background cancels any charge. Its O are matched to the perfect film's by the least movement, which also names any vacant site, and a distance from the defect is from the nearest of that site and its H. r²SCAN and LAK are meta-GGAs, and HSE06 is a screened hybrid. A hyperfine coupling, as ESR or ENDOR sees it, is between the cell's one unpaired electron and a nucleus, with the atoms at rest, scalar relativity and no spin–orbit coupling. It has an isotropic (Fermi contact) part and a dipolar one, and its principal values include both. The core's polarisation is included for O, and left out for the metals. The nuclear g-factors are 5.586 for ¹H, −0.758 for ¹⁷O, 1.231 for ¹¹⁵In, 1.344 for ⁶⁹Ga and 0.350 for ⁶⁷Zn, from PySCF's table. An atom's spin is that within its own sphere, so the atoms' spins add up to less than one, and H's small sphere holds only about 37% of a neutral H atom's. The spread is the share of the atoms over which the spin lies, by the participation ratio of their spins' sizes. The pattern's standard deviation is that in field of all the ESR lines together, resolved splittings included, from the couplings of all the cell's In, Ga and H, taken as those isotopes, over all directions, at a g of 2 and in a much greater field. It isn't one line's width, and where one nucleus gives most of it, ESR may see separate lines. In, Ga and Zn count as bonded to O within 2.65, 2.35 and 2.5 Å, and to H within 2.45, 2.2 and 2.25, and H to O within 1.3.", "film's_making": "The film is modelled by 7 cubic, periodic and stoichiometric cells of 174 atoms, with no surface and no hydrogen of their own. A learned potential cooled each from a melt, at 10 K/ps from 1,900 to 700 K, at no pressure. 1 more of this film's cells was dropped for beginning to crystallise. r²SCAN relaxed the cells to zero pressure, though a cube keeps a shear stress of about 1 GPa, and aged them: it put a vacancy (neutral, and +2) or a proton at each O, or a hydride beside each metal atom, relaxed, undid that and relaxed again, and kept any form that was over 0.04 eV lower with no O–O or metal–metal bond. A wider search can still find lower ones. A sputtered or ALD film isn't made so, and its structure may differ.", "known_errors": "Such a form is almost never the stable one, and many sites have none. Of about 2,100, 99% lay over the mean of the two neighbouring charges in HSE06, and a neutral H atom by 1.7 to 3.2 eV. In eight small radicals in r²SCAN, each element's largest principal values were on average within 3% of those of PySCF with all electrons. In another, whose spin lies in a p orbital of O, r²SCAN's isotropic part there was 50% too large, and HSE06's 4%. At a Zn with spin in its d shell, the core's term that is left out can exceed the isotropic coupling. In six defects' cells in r²SCAN, four k-points moved the largest isotropic coupling by at most 3%, though in three the gap closed, so a larger cell, which wasn't tried, might not hold the electron so. LAK's and HSE06's values are at r²SCAN's structure, and would differ at their own. No second code has repeated a film.", "lab_check": "Against the largest principal values at ten nuclei, of interstitial Zn in ZnSe, H in CaF₂, muonium in MgO and the radicals ZnH, GaO and InO, HSE06's median miss was 5%, with eight within 30%, which passes our bars of 15% and three quarters. r²SCAN's was 5%, and LAK's 6%. But the only Ga and In among them, in GaO and InO, were 46 and 68% too small in HSE06, 30 and 44% in r²SCAN, and 10 and 12% in LAK. We found no measured coupling of a vacancy, or in a film.", "series": "Hyperfine couplings: oxygen vacancies in amorphous In–Ga–Zn oxide (In:Ga:Zn = 4:1:1)", "cell": {"name": "cell 7, site 169", "atoms_with_no_defect": "In48 Ga12 Zn12 O102", "side_Å": 13.24, "film's_density_g/cm³": 6.37}, "charge": "+1", "metals_about_the_vacant_site_in_the_perfect_film": "In4", "atoms_within_4_Å_of_the_defect_or_described_below,_by_their_numbers_in_this_cell,_xyz_in_Å": "the vacant site: 0.00 0.00 0.00; In 1: -1.79 1.10 -0.49; In 45: -1.07 -0.49 2.01; In 33: -0.05 -1.69 -1.82; O 167: -1.93 -0.81 -1.44; In 20: 2.56 0.42 -0.76; O 95: 2.41 0.38 1.30; O 151: 1.57 -0.57 -2.30; O 132: -2.93 0.18 1.03; O 154: -0.58 1.52 2.66; O 92: 0.61 -3.08 -0.35; O 122: 0.54 -1.56 2.72; O 149: -1.13 2.02 -2.32; Ga 52: -0.22 2.95 1.54; O 94: 1.47 2.94 0.88; O 120: -1.99 -2.58 1.10; O 82: -1.74 3.02 0.43; In 34: 2.58 -1.60 1.99; O 87: 2.21 2.26 -1.82; O 131: 3.36 -1.82 -0.03; In 10: -3.67 -1.54 -0.13; Ga 50: -0.85 -3.88 0.44; In 22: -0.08 2.26 4.51", "about_this_form": ["In r²SCAN this form's highest filled level lies over the conduction edge or within 0.6 eV of it, so in a larger cell the band may take its electrons.", "The perfect film here is a lower form of the cell, to which the search for this defect led."], "electrons": "one more than O²⁻, OH⁻, H⁻ and H₂ need", "energy_over_the_mean_of_the_two_neighbouring_charges'_forms_in_HSE06_in_dft,_which_is_positive_if_this_form_is_never_the_stable_one_eV": 0.4, "spin's_spread": {"r²SCAN": 0.106, "LAK": 0.09, "HSE06": 0.078}, "atom_with_the_most_spin_in_its_sphere": {"r²SCAN": "In 1", "LAK": "In 1", "HSE06": "In 1"}, "nuclei,_which_are_any_H_and_the_atoms_with_the_most_spin_or_contact_density": [{"nucleus": "¹¹⁵In of atom 1", "neighbours": "O at 2.12, 2.13, 2.14, 2.15 and 2.18 Å; nearest metal In at 2.99 Å", "from_the_defect_Å": 2.16, "in_the_perfect_film": "O at 2.11, 2.14, 2.15, 2.15, 2.18 and 2.23 Å; nearest metal In at 3.00 Å", "moved_from_there_Å": 0.09, "spin_in_s,_p_and_d": {"r²SCAN": "0.042 0.034 0.010", "LAK": "0.045 0.040 0.009", "HSE06": "0.052 0.036 0.010"}, "isotropic_coupling_MHz": {"r²SCAN": 1280, "LAK": 1304, "HSE06": 1439}, "principal_values_MHz": {"r²SCAN": [1236, 1238, 1365], "LAK": [1252, 1254, 1405], "HSE06": [1390, 1392, 1535]}}, {"nucleus": "¹¹⁵In of atom 45", "neighbours": "O at 2.07, 2.11, 2.16, 2.20 and 2.46 Å; nearest metal In at 3.05 Å", "from_the_defect_Å": 2.33, "in_the_perfect_film": "O at 2.07, 2.17, 2.18, 2.18, 2.25 and 2.44 Å; nearest metal In at 3.05 Å", "moved_from_there_Å": 0.17, "spin_in_s,_p_and_d": {"r²SCAN": "0.042 0.027 0.007", "LAK": "0.045 0.032 0.007", "HSE06": "0.050 0.029 0.008"}, "isotropic_coupling_MHz": {"r²SCAN": 1289, "LAK": 1261, "HSE06": 1404}, "principal_values_MHz": {"r²SCAN": [1255, 1257, 1356], "LAK": [1221, 1222, 1340], "HSE06": [1366, 1367, 1480]}}, {"nucleus": "¹⁷O of atom 132", "neighbours_(and_how_many_O_each_metal_has)": "In at 2.12 Å (5 O), In at 2.20 Å (5 O), In at 2.20 Å (6 O), In at 2.22 Å (6 O)", "from_the_defect_Å": 3.11, "in_the_perfect_film": "In at 2.11 Å (6 O), In at 2.19 Å (6 O), In at 2.20 Å (6 O), In at 2.25 Å (6 O)", "moved_from_there_Å": 0.06, "spin_in_s,_p_and_d": {"r²SCAN": "0.008 0.048 0.000", "LAK": "0.008 0.052 0.000", "HSE06": "0.010 0.052 0.000"}, "isotropic_coupling_MHz": {"r²SCAN": -76, "LAK": -78, "HSE06": -87}, "principal_values_MHz": {"r²SCAN": [-66, -66, -96], "LAK": [-68, -68, -97], "HSE06": [-75, -76, -109]}}, {"nucleus": "¹⁷O of atom 167", "neighbours_(and_how_many_O_each_metal_has)": "In at 2.11 Å (4 O), In at 2.14 Å (5 O), In at 2.29 Å (6 O), In at 2.37 Å (6 O)", "from_the_defect_Å": 2.54, "in_the_perfect_film": "In at 2.16 Å (5 O), In at 2.18 Å (6 O), In at 2.20 Å (6 O), In at 2.25 Å (6 O)", "moved_from_there_Å": 0.26, "spin_in_s,_p_and_d": {"r²SCAN": "0.007 0.046 0.000", "LAK": "0.007 0.052 0.000", "HSE06": "0.008 0.045 0.000"}, "isotropic_coupling_MHz": {"r²SCAN": -61.5, "LAK": -63.2, "HSE06": -69.2}, "principal_values_MHz": {"r²SCAN": [-52.0, -52.5, -80.2], "LAK": [-53.4, -53.7, -82.5], "HSE06": [-59.0, -59.6, -88.9]}}, {"nucleus": "¹¹⁵In of atom 22", "neighbours": "O at 2.06, 2.10, 2.10, 2.14 and 2.29 Å; nearest metal Ga at 3.06 Å", "from_the_defect_Å": 5.05, "in_the_perfect_film": "O at 2.05, 2.10, 2.10, 2.15 and 2.30 Å; nearest metal Ga at 3.05 Å", "moved_from_there_Å": 0.03, "spin_in_s,_p_and_d": {"r²SCAN": "0.006 0.003 0.000", "LAK": "0.006 0.004 0.000", "HSE06": "0.006 0.003 0.000"}, "isotropic_coupling_MHz": {"r²SCAN": 180, "LAK": 161, "HSE06": 177}, "principal_values_MHz": {"r²SCAN": [176, 177, 187], "LAK": [157, 157, 169], "HSE06": [173, 173, 185]}}, {"nucleus": "¹¹⁵In of atom 33", "neighbours": "O at 2.03, 2.07, 2.11 and 2.13 Å; nearest metal Ga at 3.25 Å", "from_the_defect_Å": 2.49, "in_the_perfect_film": "O at 2.06, 2.15, 2.15, 2.16 and 2.24 Å; nearest metal Ga at 3.22 Å", "moved_from_there_Å": 0.26, "spin_in_s,_p_and_d": {"r²SCAN": "0.006 0.000 0.000", "LAK": "0.004 -0.002 0.000", "HSE06": "0.006 0.000 0.001"}, "isotropic_coupling_MHz": {"r²SCAN": 185, "LAK": 135, "HSE06": 175}, "principal_values_MHz": {"r²SCAN": [183, 183, 189], "LAK": [132, 133, 139], "HSE06": [172, 173, 180]}}], "ESR_pattern's_standard_deviation_mT": {"whole": {"r²SCAN": 192.1, "LAK": 189.8, "HSE06": 210.7}, "without_the_nucleus_that_adds_most": {"r²SCAN": 139.2, "LAK": 134.4, "HSE06": 150.1}}, "run_times": ["r²SCAN single point with spin, and hyperfine couplings, in VASP (173 atoms): 1,955 s on 16 vCPUs (AMD EPYC).", "LAK single point with spin, and hyperfine couplings, in VASP (173 atoms): 2,519 s on 16 vCPUs (Intel Xeon).", "HSE06 single point with spin, and hyperfine couplings, in VASP (173 atoms): 4,001 s on 32 vCPUs (Intel Xeon)."]}